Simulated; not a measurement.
{"formula": "Ba2TaSe2S2", "space_group": "I4/mmm", "property": "band gap", "method": {"name": "HSE06, without phonons or spin–orbit coupling", "program": "dft", "known_error": "In our tests HSE06 left no gap in two magnets that are measured to have one of about 1 eV or more."}, "notes": ["The calculation keeps the crystal's symmetry, so it could miss a gap that needs orbitals or charges to order, or atoms to pair.", "Spin–orbit coupling, which is left out, can open a gap in a partly filled 4d or 5d shell.", "An atomic sphere holds only a third to three quarters of a 4d or 5d ion's spin.", "The remaining notes are on the crystal's structure and ground state.", "r²SCAN+rVV10 can give a metal moments that are too large, or that the real one lacks, and can choose the wrong order."], "values": {"band_gap_eV": 0.0, "sizes_of_the_largest_moments_within_atomic_spheres_μB": {"Ta": 0.31}}, "structure": {"cell": {"a": 4.805, "c": 16.368}, "sites": [["Ba", "4e", 0, 0, 0.3607], ["Ta", "2a", 0, 0, 0], ["Se", "4e", 0, 0, 0.1635], ["S", "4c", 0, 0.5, 0]], "relaxed_in": "r²SCAN+rVV10", "starting_structure": "a guess, made by putting other elements into another crystal's structure, and relaxing or resizing it with learned potentials"}, "ground_state": {"method": "r²SCAN+rVV10", "program": "dft", "energy_above_hull_meV_per_atom": 16, "band_gap_eV": 0.0, "band_gap_with_spin_orbit_eV": 0.0, "magnetic_order": "antiferromagnetic"}, "run_times": {"this_property": ["HSE06 single point with band energies (14 atoms, 36 k-points, bands at 4 k-points, spin-polarised): 56 s on 16 vCPUs (AMD EPYC).", "HSE06 single point with band energies (14 atoms, 36 k-points, bands at 4 k-points, spin-polarised): 33 s on 32 vCPUs (AMD EPYC).", "PBEsol+U single point, 3 runs (14 atoms, 9 k-points, spin-polarised): 8 to 9 s each on 4 vCPUs (AMD EPYC), summing to 25 s.", "PBEsol+U search for the lowest filling of the orbitals (14 atoms, 9 k-points, spin-polarised, light settings): 96 s on 4 vCPUs (AMD EPYC).", "PBEsol+U single point, 2 runs (14 atoms, 9 k-points, spin-polarised): 8 s each on 4 vCPUs (AMD EPYC).", "Together these used 42 vCPU-minutes."]}}